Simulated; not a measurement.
{"formula": "ZnGa2Se4", "space_group": "I-42m", "property": "phonon spectrum", "method": {"name": "harmonic phonons by finite displacements in r²SCAN", "program": "The DFT code for the forces and phonopy 4.13 for the interpolation, with our own scripts for the force constants and sums", "known_error": "In our tests of r²SCAN on insulators without moments, the highest optical frequency at Γ, without any longitudinal shift, was typically 1.3% from the measured one (91 crystals) and the entropy at 298 K 1.2% (62), with nine in ten within about 6 and 4%, but one soft polar mode was 30% too low."}, "notes": ["The force constants are from frozen waves at 4 distinct wavevectors, on a superlattice that is at least 10 Å across.", "The LO–TO splitting is from Born charges and ε∞ found by perturbation theory with r²SCAN.", "The optical frequencies at Γ are without the shift of the longitudinal modes.", "The sums over the modes are given whether or not the crystal survives to each temperature, and leave out anharmonicity and thermal expansion.", "An instability between the calculated wavevectors could be missed, as could a weak one to a uniform strain.", "The Debye temperature is that of a Debye spectrum with the same mean frequency, and can lie far from the usual one, which rests on the sound waves.", "The dispersion's lines are in the reciprocal axes of the conventional cell, and run from Γ up to the wave that doubles the primitive cell. A point with * is interpolated, which is least sure for the lowest branches, and can make a real mode imaginary. At ζ = 0 the longitudinal modes have their shift for that direction.", "Wavevectors q are in the reciprocal axes of the conventional cell.", "The remaining notes are on the crystal's structure and ground state.", "The gap in r²SCAN is typically 20 to 30% too narrow, by our tests."], "caution": "The crystal's structure or ground state is in some doubt; see the notes after the results.", "values": {"has_imaginary_modes": false, "highest_frequency_cm-1": 293, "optical_frequencies_at_gamma_cm-1": [82, 82, 95, 111, 111, 112, 143, 193, 201, 202, 208, 208, 224, 224, 229, 229, 243, 272], "highest_longitudinal_frequency_at_gamma_cm-1": 292, "frequencies_at_zone_boundary_cm-1": {"q = (1/2, 1/2, 0)": [49, 54, 60, 63, 75, 76, 88, 113, 123, 175, 183, 190, 208, 214, 215, 222, 225, 230, 244, 254, 264], "q = (1/2, 0, 1/2)": [53, 68, 78, 81, 90, 96, 102, 110, 114, 150, 163, 182, 197, 218, 219, 230, 232, 239, 240, 254, 256], "q = (0, 0, 1)": [57, 57, 69, 69, 82, 82, 97, 103, 103, 156, 176, 203, 210, 210, 218, 220, 220, 234, 242, 242, 293]}, "dispersion_cm-1": {"(ζ, 0, 0)": {"ζ = 0": [0, 0, 0, 82, 83, 95, 111, 111, 112, 143, 193, 201, 202, 208, 212, 224, 229, 229, 243, 265, 272], "ζ = 1/4*": [35, 44, 53, 83, 91, 93, 99, 108, 117, 144, 182, 191, 198, 214, 217, 225, 231, 235, 243, 261, 263], "ζ = 1/2*": [59, 65, 68, 84, 92, 100, 103, 107, 111, 150, 165, 179, 198, 218, 219, 228, 236, 238, 243, 250, 257], "ζ = 3/4*": [59, 67, 72, 75, 81, 90, 100, 107, 108, 157, 168, 188, 204, 215, 218, 228, 229, 232, 240, 248, 277], "ζ = 1": [57, 57, 69, 69, 82, 82, 97, 103, 103, 156, 176, 203, 210, 210, 218, 220, 220, 234, 242, 242, 293]}, "(ζ, ζ, 0)": {"ζ = 0": [0, 0, 0, 82, 83, 95, 111, 111, 112, 143, 193, 201, 202, 208, 212, 224, 229, 229, 243, 265, 272], "ζ = 1/8*": [22, 28, 44, 81, 91, 91, 102, 109, 116, 144, 187, 195, 201, 210, 217, 225, 230, 232, 243, 263, 267], "ζ = 1/4*": [38, 55, 72, 74, 84, 92, 97, 102, 118, 150, 182, 189, 201, 212, 219, 225, 234, 238, 240, 256, 260], "ζ = 3/8*": [48, 64, 68, 72, 74, 80, 84, 111, 121, 163, 187, 188, 203, 214, 216, 223, 230, 235, 246, 249, 262], "ζ = 1/2": [49, 54, 60, 63, 75, 76, 88, 113, 123, 175, 183, 190, 208, 214, 215, 222, 225, 230, 244, 254, 264]}, "(0, 0, ζ)": {"ζ = 0": [0, 0, 0, 82, 82, 95, 111, 111, 121, 143, 193, 201, 208, 208, 211, 224, 224, 229, 229, 243, 292], "ζ = 1/4*": [18, 18, 28, 81, 81, 93, 110, 110, 117, 146, 194, 196, 208, 208, 214, 223, 223, 232, 232, 242, 292], "ζ = 1/2*": [35, 35, 53, 79, 79, 89, 107, 107, 110, 150, 187, 198, 209, 209, 217, 222, 222, 236, 236, 239, 293], "ζ = 3/4*": [49, 49, 73, 74, 74, 84, 102, 104, 104, 154, 179, 201, 210, 210, 218, 220, 220, 235, 240, 240, 293], "ζ = 1": [57, 57, 69, 69, 82, 82, 97, 103, 103, 156, 176, 203, 210, 210, 218, 220, 220, 234, 242, 242, 293]}}, "density_of_states": {"bin_width_cm-1": 20, "percent_of_modes": [0, 1, 6, 12, 12, 10, 2, 3, 5, 7, 13, 14, 11, 3, 1]}, "mean_frequency_cm-1": 159, "mean_frequency_by_element_cm-1": {"Zn": 146, "Ga": 176, "Se": 155}, "debye_temperature_of_the_mean_frequency_K": 306, "widest_gap_cm-1": 10, "branch_groups": [{"branches": 9, "range_cm-1": [0, 133], "kinetic_energy_percent": {"Se": 57, "Ga": 27, "Zn": 16}}, {"branches": 12, "range_cm-1": [143, 293], "kinetic_energy_percent": {"Se": 57, "Ga": 30, "Zn": 13}}], "zero_point_energy_meV_per_atom": 29.6, "vibrational_free_energy_meV_per_atom": {"50 K": 29, "100 K": 24, "200 K": 4, "298 K": -28, "600 K": -168, "1000 K": -414}, "vibrational_entropy_J_per_K_mol_atoms": {"50 K": 4.4, "100 K": 12.8, "200 K": 26.3, "298 K": 35.5, "600 K": 52.4, "1000 K": 65.0}, "isochoric_heat_capacity_J_per_K_mol_atoms": {"50 K": 8.1, "100 K": 16.2, "200 K": 22.0, "298 K": 23.5, "600 K": 24.6, "1000 K": 24.8}, "isochoric_specific_heat_at_298_K_J_per_g_K": 0.316, "mean_on_site_force_constant_N_per_m": {"Zn": 99, "Ga": 152, "Se": 133}, "rms_displacement_along_one_axis_at_298_K_Å": {"Zn": 0.112, "Ga": 0.099, "Se": 0.097}, "rms_displacement_along_one_axis_at_0_K_Å": {"Zn": 0.048, "Ga": 0.044, "Se": 0.043}, "rms_displacement_by_axis_at_298_K_Å": {"Zn": {"c": 0.107, "perpendicular to c": 0.115}, "Ga": {"c": 0.103, "perpendicular to c": 0.096}, "Se": {"c": 0.096, "perpendicular to c": 0.098}}}, "measured": ["Measured on ZnGa2Se4 (phase not stated): heat capacity 166.6 J/(mol K) (300 K, smoothed values).", "Measured on ZnGa2Se4 (phase not stated): heat capacity 166.6 J/(mol K), or 23.8 J/(K·mol of atoms) (300 K, smoothed values).", "Measured on ZnGa2Se4 (alloy, I-42m): highest zone-centre phonon 260.4 cm⁻¹ (room-temperature Raman).", "Measured on ZnGa2Se4 (alloy, I-42m): highest zone-centre phonon 265.3 cm⁻¹ (Raman)."], "structure": {"cell": {"a": 5.463, "c": 11.28}, "sites": [["Zn", "2a", 0, 0, 0], ["Ga", "4d", 0, 0.5, 0.25], ["Se", "8i", 0.2346, 0.2346, 0.3802]], "relaxed_in": "r²SCAN", "starting_structure": "a calculated one from the Alexandria database"}, "ground_state": {"method": "r²SCAN", "program": "dft", "energy_above_hull_meV_per_atom": 8, "magnetic_order": "none"}, "notes_on_the_results": {"notes": ["The zone's boundary is listed only where a wave doubles the cell. The softest mode there has 54% of its kinetic energy on Se, 25% on Zn and 21% on Ga. Zn moves furthest.", "The remaining notes are on the crystal's structure and ground state.", "The crystal lies 8 meV per atom above another structure of this formula, one from the Materials Project in space group I-4."]}, "run_times": {"this_property": ["r²SCAN single point, 30 runs: from 10 s (7 atoms, 128 k-points) to 64 s (14 atoms, 64 k-points) on 4 vCPUs, summing to 18 min.", "r²SCAN DFPT permittivity and Born charges with their ground state (7 atoms, 5×5×5 k-mesh, 7×7×7 k-mesh for the density and further k-points of its own for the field's response): 22 s on 16 vCPUs (AMD EPYC).", "phonopy, phonon spectrum and thermal properties from given force constants (7 atoms): 2 s on 4 vCPUs (AMD EPYC).", "phonopy, phonon density of states from given force constants (7 atoms): 2 s on 4 vCPUs (AMD EPYC).", "phonopy, phonon dispersion from given force constants (7 atoms): 2 s on 4 vCPUs (AMD EPYC).", "Together these used 78 vCPU-minutes."]}}